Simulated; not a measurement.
{"formula": "Co10Ge3O16", "space_group": "R-3m", "property": "surface energy and band edges", "of": {"face": "(1 0 -1 1)", "terminations": ["O (out of 3 O), with 3 Co at 0.62 Å beneath it as cut", "2 O (out of 3 O), with O at 0.19 Å beneath it as cut"]}, "method": {"name": "r²SCAN+U (U = 2.3 eV on Co) on a slab", "program": "dft"}, "notes": ["The cut shares one plane's atoms unevenly between the two sides, and a face that ends in a whole plane can have very different values.", "The cut breaks 25.6 Co–O (2.09 to 2.14 Å) bonds per nm², for the two new faces together.", "The slab's two sides differ, so its energy and stress are their means, and any pair of numbers is in the order of the terminations.", "With a U, the d or f electrons at a face may have several states, and no other was sought.", "The slab is bare and stoichiometric. A learned potential (PET-OMat) chose its cut.", "The remaining notes are on the crystal's structure and ground state.", "In our tests on oxides, the gap in r²SCAN with a U missed measured ones by 0.5 eV on average, and was about as often too wide as too narrow.", "r²SCAN+U can choose the wrong magnetic order, or give one to a crystal that really has none."], "caution": "Some of these results are doubtful; see the notes after them.", "structure": {"cell": {"a": 5.961, "c": 28.994}, "sites": [["Co", "3a", 0, 0, 0], ["Co", "9d", 0.5, 0, 0.5], ["Co", "18h", 0.1633, 0.8367, 0.5853], ["Ge", "3b", 0, 0, 0.5], ["Ge", "6c", 0, 0, 0.311], ["O", "6c", 0, 0, 0.1236], ["O", "6c", 0, 0, 0.3727], ["O", "18h", 0.1496, 0.8504, 0.4622], ["O", "18h", 0.1639, 0.8361, 0.7079]], "relaxed_in": "r²SCAN+U (U = 2.3 eV on Co)", "starting_structure": "a measured one from the Crystallography Open Database", "slab": {"atoms": 116, "thickness_A": 20.3, "surface_cell": {"a": 5.96, "b": 10.26, "gamma": 106.9}}}, "values": {"mean_surface_energy_J_per_m2": null, "ionisation_energy_eV": null, "electron_affinity_eV": null}, "ground_state": {"method": "r²SCAN+U", "program": "dft", "energy_above_hull_meV_per_atom": 0, "magnetic_order": "ferrimagnetic"}, "notes_on_the_results": {"notes": ["As cut, the slab has an electric field inside, from a polar cut or from charge that passes between its sides, and it wasn't relaxed. Another termination of this face needn't have one. Such a field tilts a slab's levels, and makes its energy depend on its thickness. So its figures are unreliable, and none is given as a value."], "on_the_method": {"known_error": "None applies, since it gives no value."}}, "run_times": {"this_property": ["The learned potential PET-OMat, first guess at the structure, which DFT may not use (29 atoms): 16 s on 4 vCPUs (AMD EPYC).", "The learned potential PET-OMat, screening and relaxations of candidate slabs, 6 runs: from 9 s (at most 96 atoms) to 5.8 min (at most 188 atoms, 7 faces) on 16 vCPUs (AMD EPYC), summing to 13 min.", "r²SCAN+U single point, 16 runs (spin-polarised): from 13 s (29 atoms, 48 k-points) to 17 min (116 atoms, 8 k-points, cell with vacuum) on 16 vCPUs, summing to 1.9 h.", "r²SCAN+U single point, 4 runs (spin-polarised, cell with vacuum): from 37 min (87 atoms, 100 k-points) to 82 min (116 atoms, 60 k-points) on 32 vCPUs, summing to 3.6 h.", "r²SCAN+U relaxation in a fixed cell, 5 runs (spin-polarised): from 3.4 min (29 atoms, 48 k-points, 5 steps) to 21 min (87 atoms, 6 k-points, cell with vacuum, 16 steps) on 16 vCPUs, summing to 49 min.", "r²SCAN+U single point, with its SCF unconverged, 4 runs (174 atoms, 8 k-points, spin-polarised, cell with vacuum): 2.2 to 4.3 h each on 32 vCPUs (Intel Xeon), summing to 13 h.", "r²SCAN+U single point, out of memory, 2 runs (174 atoms, 8 k-points, spin-polarised, cell with vacuum): 16 to 38 s each on 32 vCPUs.", "r²SCAN+U single point with band energies (29 atoms, 24 k-points, bands at 1 k-point, spin-polarised): 19 s on 4 vCPUs (AMD EPYC).", "HSE06 single point with band energies (29 atoms, 24 k-points, bands at 1 k-point, spin-polarised): 4.2 min on 16 vCPUs (Intel Xeon).", "Together these used 571 vCPU-hours.", "These runs were for 7 cuts of its faces together."]}}